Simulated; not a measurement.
{"formula": "CaAl12O19", "space_group": "P6_3/mmc", "property": "band gap", "method": {"name": "HSE06, without phonons or spin–orbit coupling, but for the values that name the coupling", "program": "dft"}, "values": {"band_gap_eV": 6.39, "gap_type": "direct", "valence_top_at": "Γ", "conduction_bottom_at": "Γ", "least_direct_gap_eV": 6.39, "band_gap_with_spin_orbit_eV": 6.39}, "structure": {"cell": {"a": 5.562, "c": 21.818}, "sites": [["Ca", "2c", "1/3", "2/3", 0.25], ["Al", "2a", 0, 0, 0], ["Al", "2b", 0, 0, 0.25], ["Al", "4f", "1/3", "2/3", 0.5283], ["Al", "4f", "1/3", "2/3", 0.6912], ["Al", "12k", 0.1683, 0.3366, 0.1095], ["O", "4e", 0, 0, 0.1502], ["O", "4f", "1/3", "2/3", 0.0546], ["O", "6h", 0.8184, 0.6368, 0.25], ["O", "12k", 0.155, 0.31, 0.5523], ["O", "12k", 0.4966, 0.9932, 0.1494]], "relaxed_in": "r²SCAN", "starting_structure": "a calculated one from the Materials Project"}, "ground_state": {"method": "r²SCAN", "program": "dft", "energy_above_hull_meV_per_atom": 2, "band_gap_eV": 5.42, "magnetic_order": "none"}, "notes_on_the_results": {"notes": ["Spin–orbit coupling doesn't change the gap in r²SCAN on this structure, and so is taken not to change HSE06's."], "on_the_method": {"known_error": "In our tests on 19 crystals other than halides to which it gave over 6 eV, HSE06 missed the measured gap, mostly an edge of absorption, by 0.65 eV on average, and was usually too narrow."}}, "run_times": {"this_property": ["HSE06 single point (64 atoms, 16 k-points): 1.9 min on 16 vCPUs (AMD EPYC).", "r²SCAN+SOC single point with band energies (64 atoms, 32 k-points, with a search for the band edges): 17 min on 16 vCPUs (AMD EPYC).", "Together these used 5.0 vCPU-hours.", "Of these, the runs added for a study of the band edges with spin–orbit coupling used 4.5 vCPU-hours."]}}